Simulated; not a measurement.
{"formula": "Y3NiTe", "space_group": "C2/m", "property": "electric field gradients and quadrupole couplings", "method": {"name": "r²SCAN+rVV10", "program": "our DFT code", "known_error": "These runs use our DFT code's usual PAW data, as the ground state did."}, "notes": ["The gradients are for atoms at rest. Vzz is the tensor's principal value of largest size. A coupling is the size of eQVzz/h, for the isotope's tabulated quadrupole moment Q (Stone, IAEA, INDC(NDS)-0833, 2021). A site's number counts its element's sites in the structure's order.", "Spin–orbit coupling is left out, which can move the gradients at and beside Te. In our tests it moved some heavy elements' by next to nothing, and Bi's in Bi₂Se₃ by over half.", "The gradients are those of the magnetic state, whose order, uneven filling of the orbitals or slight distortion can give a site a gradient or an asymmetry that the structure's symmetry forbids. Where it makes a site's atoms differ, the largest is given. An NQR line leaves out the hyperfine field of that order, which would split it."], "caution": "Some of these results are doubtful; see the notes after them.", "structure": {"cell": {"a": 15.402, "b": 3.959, "c": 8.432, "beta": 91.91}, "sites": [["Y", "4i", 0.0405, 0, 0.2107], ["Y", "4i", 0.2548, 0, 0.7762], ["Y", "4i", 0.3931, 0, 0.4574], ["Ni", "4i", 0.2047, 0, 0.4283], ["Te", "4i", 0.3861, 0, 0.0709]], "relaxed_in": "r²SCAN+rVV10", "starting_structure": "a calculated one from the Alexandria database"}, "values": {"sites": {"Y1": {"Vzz_1e21_V_per_m2": 4.36, "asymmetry": 0.94}, "Y2": {"Vzz_1e21_V_per_m2": -2.34, "asymmetry": 0.75}, "Y3": {"Vzz_1e21_V_per_m2": -3.53, "asymmetry": 0.97}, "Ni": {"Vzz_1e21_V_per_m2": -7.39, "asymmetry": 0.27, "Vzz_axis": "at 48° to its shortest bond (to Ni)", "isotope": "61Ni", "quadrupole_coupling_size_MHz": 28.9, "highest_NQR_line_MHz": 14.7}, "Te": {"Vzz_1e21_V_per_m2": -5.33, "asymmetry": 0.95}}}, "ground_state": {"method": "r²SCAN+rVV10", "program": "our DFT code", "energy_above_hull_meV_per_atom": 35, "magnetic_order": "antiferromagnetic", "kind_of_order_is_decided_in_this_method": false}, "notes_on_the_results": {"notes": ["By Löwdin's projections in our DFT code, Ni's d orbitals hold 8.85 electrons, and dxy + dx²−y² − (dxz + dyz)/2 − dz² is +0.01, with z along the axis of Vzz. These counts move charge from anions to cations, so they compare only between sites with like neighbours, and to about 0.03 electron. A positive imbalance makes Vzz more positive, but uneven p orbitals, which aren't counted, often outweigh it.", "The gradient at Ni is less sure than the known error says. In our repeats of gradients over 0.3 × 10²¹ V/m² that passed our other checks, our DFT code's and VASP's sizes differed by over a quarter at 17 of 48 sites of Ni, against 4% of the sites of most other elements.", "At Y1, Y2, Y3 and Te, a coarser mesh of k-points may change the gradient by up to a quarter, or by 0.04 × 10²¹ V/m² where it is small.", "Where the asymmetry is near 1, Vzz's sign and axis say little.", "The remaining notes are on the crystal's structure and ground state.", "The magnetic order is undecided, since the lowest states are too close to rank with confidence. DFT often gives a metal weak moments that the real one lacks, so this one's may not be real."]}, "run_times": {"this_property": ["Our DFT code, r²SCAN+rVV10 single point with electric field gradients (20 atoms, 432 k-points, spin-polarised): 3.9 min on 16 vCPUs (Intel Xeon).", "Our DFT code, r²SCAN+rVV10 single point with electric field gradients on a coarser k-mesh as a check (20 atoms, 225 k-points, spin-polarised): 2.4 min on 16 vCPUs (Intel Xeon).", "Our DFT code, r²SCAN+rVV10 single point, 2 runs (20 atoms, 216 k-points, spin-polarised): 3.1 to 3.2 min each on 16 vCPUs (AMD EPYC).", "Together these used 3.4 vCPU-hours."]}}